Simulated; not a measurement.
{"formula": "ScHfCu", "space_group": "C2/m", "property": "relaxed structure and formation energy", "method": {"name": "r²SCAN", "program": "dft", "known_error": "On alloys and other crystals with few anions or none in our tests, it missed measured formation enthalpies by 0.05 eV per atom and volumes by 1.5% on average. Its competing phases and elements may have used any of our builds. Put on one zero, their energies agreed within 0.13 meV per atom in nine of ten, but about one magnetic run in fifty ended in another state."}, "notes": ["A learned potential took the relaxation's first steps, and DFT finished it. No distortion of lower symmetry was looked for, except any that an order of spins or orbitals brings, so the crystal may be unstable against one.", "The values with spin–orbit coupling rest on a further run, with no atom moved and the spins started along c. All the others leave it out.", "The hull is built from a list of measured and predicted phases of these elements, in the same method. Most of those were relaxed by a learned potential and then loosely by DFT, which in a few left the potential's cell as it was.", "In our tests the cohesive energies of 22 transition metals missed by 0.4 eV per atom on average, and a compound carries its elements' errors in proportion.", "The states at the Fermi level are averaged over about 0.1 eV.", "A label such as Cu1 counts that element's sites, in the structure's order.", "The formation energy is relative to hcp Sc (ferromagnetic in r²SCAN, unlike the real metal; the moments lower that metal by about 40 meV per Sc atom), hcp Hf and fcc Cu.", "Our list of phases has no other structure of this formula, so none was compared."], "caution": "Some of these results are doubtful; see the notes after them.", "structure": {"cell": {"a": 11.64, "b": 3.177, "c": 6.397, "beta": 106.05}, "sites": [["Sc", "4i", 0.353, 0, 0.1794], ["Hf", "4i", 0.3457, 0, 0.6671], ["Cu", "2a", 0, 0, 0], ["Cu", "2c", 0, 0, 0.5]], "relaxed_in": "r²SCAN", "before_relaxation": {"source": "a calculated one from the Alexandria database", "space_group": "C2/m", "cell": {"a": 11.714, "b": 3.186, "c": 6.408, "beta": 106.17}, "sites": [["Sc", "4i", 0.3501, 0, 0.1789], ["Hf", "4i", 0.3445, 0, 0.6672], ["Cu", "2a", 0, 0, 0], ["Cu", "2c", 0, 0, 0.5]]}}, "values": {"formation_energy_eV_per_atom": -0.101, "energy_above_hull_meV_per_atom": 78, "cohesive_energy_eV_per_atom": 4.86, "band_gap_eV": 0.0, "states_at_fermi_level_per_eV_per_atom": 0.75, "unenhanced_sommerfeld_coefficient_mJ_per_K2_per_mol_of_atoms": 1.76, "density_g_per_cm3": 8.38, "volume_Å3_per_atom": 18.95, "magnetic_order": "ferromagnetic", "kind_of_order_is_decided_in_this_method": false, "net_moment_μB_per_formula_unit": 0.72, "formation_energy_with_spin_orbit_eV_per_atom": -0.104, "band_gap_with_spin_orbit_eV": 0.0, "states_at_fermi_level_with_spin_orbit_per_eV_per_atom": 0.75, "dimensions_of_bonding": 3, "is_polar": false, "nearest_neighbours_Å": {"Sc–Cu": 2.78, "Hf–Cu": 2.82}, "neighbours": {"Sc": "4 Cu (2 at 2.78 and 2 at 2.80 Å), 5 Hf at 3.14 to 3.37 Å and 4 Sc (2 at 3.18 and 2 at 3.24 Å)", "Hf": "4 Cu (2 at 2.82 and 2 at 2.86 Å), 4 Hf (2 at 3.07 and 2 at 3.18 Å) and 5 Sc at 3.14 to 3.37 Å", "Cu1": "4 Sc at 2.80 Å, 4 Hf at 2.86 Å and 4 Cu (2 at 3.18 and 2 at 3.20 Å) [distorted cuboctahedron]", "Cu2": "4 Sc at 2.78 Å, 4 Hf at 2.82 Å and 4 Cu (2 at 3.18 and 2 at 3.20 Å) [distorted cuboctahedron]"}, "lowest_mixture_of_other_formulas": [{"formula": "ScCu", "space_group": "Pm-3m", "share_of_atoms": 0.667, "formation_energy_eV_per_atom": -0.27, "structure_is_from": "the Materials Project"}, {"formula": "Hf", "share_of_atoms": 0.333}], "energy_above_that_mixture_meV_per_atom": 78}, "notes_on_the_results": {"notes": ["The magnetic order is undecided, since the lowest states are too close to rank with confidence. DFT often gives a metal weak moments that the real one lacks, so this one's may not be real."]}, "run_times": {"relaxation_and_ground_state": ["The learned potential PET-MAD, first guess at the structure, which DFT may not use (6 atoms): 7 s on 4 vCPUs (AMD EPYC).", "r²SCAN single point, 5 runs (6 atoms): from 11 s (96 k-points, spin-polarised) to 1.8 min (432 k-points, spin-polarised, light settings) on 4 vCPUs (Intel Xeon), summing to 3.7 min.", "r²SCAN single point, 14 runs (spin-polarised): from 6 s (6 atoms, 480 k-points, light settings) to 72 s (12 atoms, 240 k-points, light settings) on 16 vCPUs, summing to 8.8 min.", "r²SCAN relaxation, 2 runs (spin-polarised, 5 steps): 28 s (6 atoms, 392 k-points) and 80 s (12 atoms, 432 k-points) on 16 vCPUs (Intel Xeon).", "r²SCAN single point with band energies (6 atoms, 864 k-points, bands at 540 k-points, spin-polarised): 37 s on 16 vCPUs (Intel Xeon).", "r²SCAN single point with density of states (6 atoms, 200 k-points, 1,600-point k-mesh for the density of states, spin-polarised): 16 s on 16 vCPUs (Intel Xeon).", "r²SCAN+SOC single point with density of states (6 atoms, 200 k-points, 1,600-point k-mesh for the density of states): 41 s on 16 vCPUs (AMD EPYC).", "Together these used 3.5 vCPU-hours."]}}